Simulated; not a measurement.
{"formula": "KYbW2O8", "space_group": "C2/c", "property": "band gap", "method": {"name": "HSE06, without phonons or spin–orbit coupling", "program": "dft", "known_error": "We have no test on such magnets, and in our tests on 44 magnetic insulators of 3d metals HSE06 missed the measured gap by 0.7 eV on average."}, "notes": ["Spin–orbit coupling, which is left out, splits a partly filled f shell, and may change this gap markedly.", "Coordinates of k are in the reciprocal axes of the conventional cell.", "The remaining notes are on the crystal's structure and ground state.", "r²SCAN binds trivalent Yb too weakly, by about 0.6 eV for each Yb atom beyond its usual error, and divalent YbCl₂ by 0.4, in our tests against measurement. It also puts Yb's filled 4f levels too high, which narrows the gap of a compound of divalent Yb or closes it.", "r²SCAN can choose the wrong magnetic order, or give one to a crystal that really has none."], "caution": "The crystal's structure or ground state is in some doubt; see the notes after the results.", "structure": {"cell": {"a": 10.635, "b": 10.266, "c": 7.493, "beta": 130.8}, "sites": [["K", "4e", 0, 0.2011, 0.25], ["Yb", "4e", 0, 0.7729, 0.25], ["W", "8f", 0.1978, 0.4998, 0.2348], ["O", "8f", 0.0221, 0.3907, 0.9672], ["O", "8f", 0.1255, 0.0837, 0.689], ["O", "8f", 0.1917, 0.4243, 0.4439], ["O", "8f", 0.221, 0.1578, 0.123]], "relaxed_in": "r²SCAN", "starting_structure": "a measured one from the Crystallography Open Database"}, "values": {"band_gap_eV": 4.72, "gap_type": "direct", "valence_top_at": "zone-boundary point k = (0, 1, 0)", "conduction_bottom_at": "zone-boundary point k = (0, 1, 0)", "least_direct_gap_eV": 4.72, "band_gap_with_spin_orbit_eV": null}, "ground_state": {"method": "r²SCAN", "program": "dft", "energy_above_hull_meV_per_atom": 0, "band_gap_eV": 0.92, "band_gap_with_spin_orbit_eV": 0.78, "magnetic_order": "ferromagnetic", "kind_of_order_is_decided_in_this_method": false}, "notes_on_the_results": {"notes": ["Both edges belong to the minority spin.", "HSE06 with spin–orbit coupling isn't set up here for magnets. The change that the coupling makes in r²SCAN would leave a gap of 4.58 eV, but what it does to this partly filled shell there needn't hold in HSE06.", "The remaining notes are on the crystal's structure and ground state.", "The magnetic order is undecided, since the lowest states are too close to rank with confidence.", "The gap depends on the order: in r²SCAN and on the same k-points, another state, with opposed spins and no net moment, has a gap that is 0.08 eV wider.", "The magnetic order is in doubt, since the runs that ranked the orders may have filled the orbitals differently."]}, "run_times": {"this_property": ["HSE06 single point with band energies (24 atoms, 3×3×3 k-mesh, bands at 7 k-points, spin-polarised): 6.8 min on 16 vCPUs (AMD EPYC)."]}}